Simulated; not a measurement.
{"formula": "Ca9Sb3N2", "space_group": "P-3m1", "property": "optical response and colour of a metal", "method": {"name": "r²SCAN+rVV10", "program": "dft", "known_error": "In our tests on 21 metals, its reflectance near 633 nm missed the measured one by 4 percentage points in the median, but by 19 to 28 in copper, TiN and AuAl₂, and in an earlier test by 38 in VN."}, "notes": ["The spectrum is that of independent particles, without local fields or spin–orbit coupling. The free electrons' damping isn't calculated, but taken as 0.1 eV. The transitions between bands are smeared by 0.1 eV, and their lifetimes, which would smooth peaks and dips, are left out.", "A reflectance is a flat surface's at normal incidence, and the colour is that of its mirror reflection in daylight. They and ε are means over polarisations. The film is free-standing and has that mean ε, and the sunlight is AM1.5G. The sphere is far smaller than the wavelength, and a value for a range is a mean over photon energy. The dip is the lowest clear local minimum from 390 to 750 nm, and its place is only rough.", "The lowest plasmon is taken as the first energy at which ε₁ rises through zero with an ε₂ under 2, or under 5 if that zero is sharp. The strongest peak of energy loss can lie far higher. Over 8 eV ε₁ often grazes zero, so the plasmon can be many eV wide, and another zero could have counted. Its energy hasn't been tested against measurement."], "structure": {"cell": {"a": 6.888, "c": 8.443}, "sites": [["Ca", "3e", 0.5, 0, 0], ["Ca", "6i", 0.1724, 0.8276, 0.3252], ["Sb", "1a", 0, 0, 0], ["Sb", "2d", "1/3", "2/3", 0.6641], ["N", "2d", "1/3", "2/3", 0.167]], "relaxed_in": "r²SCAN+rVV10", "starting_structure": "a calculated one from the Alexandria database"}, "values": {"unscreened_plasma_energy_of_free_electrons_eV": 2.24, "least_unscreened_plasma_energy_over_polarisations_eV": 2.09, "polarisation_of_plasmon_and_onset": "none, as they are those of the mean ε", "lowest_plasmon_eV": 12.46, "interband_onset_eV": null, "reflectance_percent": {"450 nm": 32, "550 nm": 19, "633 nm": 22, "650 nm": 26}, "permittivity_at_633_nm": {"ε1": 2.8, "ε2": 4.3}, "dip_in_reflectance": {"wavelength_nm": 600, "reflectance_percent": 16}, "interband_ε2": {"0.5 eV": 15, "0.75 eV": 5.8, "1 eV": 2.0, "1.25 eV": 2.2, "1.5 eV": 6.2, "2 eV": 3.4, "3 eV": 7.8, "5 eV": 8.0}, "colour_CIELAB": {"L*": 52, "a*": 5, "b*": -19, "C*": 19}, "sunlight_absorbed_by_an_opaque_piece_percent": 71, "daylight_through_a_10_nm_film_percent": 75, "width_of_hyperbolic_range_eV": 0.0, "absorption_of_a_small_sphere_in_water_um2_per_um3": {"400 to 700 nm": 7.6, "700 to 1350 nm": 6.3}, "mean_interband_ε2_from_800_to_2500_nm": 5.4}, "ground_state": {"method": "r²SCAN+rVV10", "program": "dft", "energy_above_hull_meV_per_atom": 37, "magnetic_order": "none"}, "notes_on_the_results": {"notes": ["The free electrons' plasma energy is 2.24 eV (2.3 across c and 2.1 along c). The mean ε₁ first rises through zero at 0.94 eV, but with an ε₂ of 3.2 that is too damped to count as a plasmon. With such a loss a zero counts only if its width is under a fifth of its energy, and this one's width is 0.28 eV, which depends on the assumed damping. The lowest zero that is sharp, or has little loss, is the plasmon at 12.46 eV.", "Up to 8 eV, the mean ε₂ of the transitions between bands has local peaks of 7.7 at 1.7 eV, 13 at 3.8 eV and 3.4 at 7.6 eV. It is already over 1 at 0.3 eV, the lowest energy that is looked at, so no onset is given. A clear window, in which it stays under 1 just above the plasmon, is looked for only where the plasmon lies under 5 eV.", "At 633 nm, depending on the polarisation, it reflects 23% across c and 19% along c, a contrast of 4 points.", "Between 0.5 and 5 eV, a small sphere of it in water absorbs with its most prominent peak at 0.85 eV, where its cross-section for each volume is 19 μm² per μm³ and ε is −1.9 + 3.7i for the polarisation that absorbs most. By 5 eV that cross-section has risen further, to 66. The sphere's plasmon needs ε₁ near −3.5 and a small ε₂.", "From 0.91 eV to 0.96 eV, ε₁ is negative for one polarisation and positive for another. But to count as hyperbolic it has to be larger in size than ε₂ in both, and no such range is 0.05 eV wide. Within that stretch it comes nearest at 0.93 eV, where ε is −0.64 + 3.5i across c and 0.69 + 2.9i along c."]}, "run_times": {"this_property": ["r²SCAN+rVV10 single point with independent-particle optics (14 atoms, 240 k-points, 215 bands, k·p interpolation between the k-points): 45 s on 16 vCPUs (AMD EPYC)."]}}